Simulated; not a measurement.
{"series": "Core levels after adsorption of Al(NMe2)3 on the metals, nitrides and oxides that meet in selective deposition", "what_changes": "the surface", "about": "These values are gathered from the members' own records, and the series may have further members that aren't given here. A pair of members is compared in the methods that have both. The methods disagree on it if two put it in opposite orders, each by more than any stated margin, and it's otherwise too close to tell if one is within that margin. Signs are counted likewise. A percentage is null where the mean size is within the margin. Agreement between methods doesn't show that they're right.", "quantities": [{"quantity": "Al 2p3/2 binding energy from the Fermi level, in eV", "methods_and_checks": ["Plane-wave PAW DFT in VASP 6.6.1, as the difference of total energies with and without a core hole, corrected on a surface for the hole's periodic images. Each functional takes the same structure, which r²SCAN+rVV10 in our DFT code relaxed, mostly from a learned potential's proposal. Each element's binding energies are tied to one measured line, so the functionals' agreement on their size shows little, and it's their changes between members that test them. The runs have a frozen core, and on our test molecules r²SCAN's 2p shifts of Al, Si, P and S were on average 6 to 7% larger than all-electron PySCF's, by up to 0.6 eV, and some metals' were off by as large a share or more. A small shift whose initial- and final-state parts nearly cancel can be off by a larger one. A member with unlike atoms of an element gives the sort that its note names. Unless the quantity names an element, that atom can be of another element from one member to the next, as the one that binds comes first. Outside metals each face has its own zero, its vacuum level, so a change of binding energy between faces includes that of their potentials, and spectra wouldn't show it as it stands. Members can differ in their site and coverage, and their own records have the known errors."], "members": [{"member": "bare Ru(0001)", "note": "2p3/2 of Al in Al(NMe2)3, bonded to 3 N, and to 3 Ru of the surface; its sort is unchecked against measurements", "r²SCAN": 73.37, "RPBE": 73.36, "PBEsol": 73.24}, {"member": "Ru(0001), with a quarter layer of O in hcp hollows (2×2)", "note": "2p3/2 of Al in Al(NMe2)3, bonded to 3 N, and to O of the surface; its sort is unchecked against measurements", "r²SCAN": 73.02, "RPBE": 73.1, "PBEsol": 72.96}, {"member": "bare Mo(110)", "note": "2p3/2 of Al in Al(NMe2)3, bonded to 3 N, and to 3 Mo of the surface; its sort is unchecked against measurements", "r²SCAN": 73.43, "RPBE": 73.42, "PBEsol": 73.31}], "agreement": {"margin": 0.1, "all methods": {"on_each_member's_sign": {"agree": 3, "disagree": 0}, "on_each_pair's_order": {"agree": 2, "disagree": 0, "too_close_to_tell": 1}}, "RPBE against r²SCAN": {"on_each_member's_sign": {"agree": 3, "disagree": 0}, "on_each_pair's_order": {"agree": 2, "disagree": 0, "too_close_to_tell": 1}, "mean_absolute_difference_as_percent_of_the_mean_size": 0.0, "mean_absolute_difference_in_changes_between_members_as_percent_of_their_mean_size": 22.0}, "PBEsol against r²SCAN": {"on_each_member's_sign": {"agree": 3, "disagree": 0}, "on_each_pair's_order": {"agree": 2, "disagree": 0, "too_close_to_tell": 1}, "mean_difference": -0.103, "mean_absolute_difference_as_percent_of_the_mean_size": 0.1, "mean_absolute_difference_in_changes_between_members_as_percent_of_their_mean_size": 17.1}}}, {"quantity": "shift from free Al(NMe2)3's Al bonded to 3 N, in eV", "methods_and_checks": ["Plane-wave PAW DFT in VASP 6.6.1, as the difference of total energies with and without a core hole, corrected on a surface for the hole's periodic images. Each functional takes the same structure, which r²SCAN+rVV10 in our DFT code relaxed, mostly from a learned potential's proposal. Each element's binding energies are tied to one measured line, so the functionals' agreement on their size shows little, and it's their changes between members that test them. The runs have a frozen core, and on our test molecules r²SCAN's 2p shifts of Al, Si, P and S were on average 6 to 7% larger than all-electron PySCF's, by up to 0.6 eV, and some metals' were off by as large a share or more. A small shift whose initial- and final-state parts nearly cancel can be off by a larger one. A member with unlike atoms of an element gives the sort that its note names. Unless the quantity names an element, that atom can be of another element from one member to the next, as the one that binds comes first. Outside metals each face has its own zero, its vacuum level, so a change of binding energy between faces includes that of their potentials, and spectra wouldn't show it as it stands. Members can differ in their site and coverage, and their own records have the known errors."], "members": [{"member": "bare Ru(0001)", "note": "2p3/2 of Al in Al(NMe2)3, bonded to 3 N, and to 3 Ru of the surface; counted from free Al(NMe2)3's Al bonded to 3 N; its sort is unchecked against measurements", "r²SCAN": -0.26, "RPBE": -0.37, "PBEsol": -0.15}, {"member": "Ru(0001), with a quarter layer of O in hcp hollows (2×2)", "note": "2p3/2 of Al in Al(NMe2)3, bonded to 3 N, and to O of the surface; counted from free Al(NMe2)3's Al bonded to 3 N; its sort is unchecked against measurements", "r²SCAN": -0.45, "RPBE": -0.47, "PBEsol": -0.3}, {"member": "bare Mo(110)", "note": "2p3/2 of Al in Al(NMe2)3, bonded to 3 N, and to 3 Mo of the surface; counted from free Al(NMe2)3's Al bonded to 3 N; its sort is unchecked against measurements", "r²SCAN": -0.61, "RPBE": -0.73, "PBEsol": -0.5}, {"member": "β-Si₃N₄(0001) with 6.0 NH₂ and 6.0 NH per nm²", "note": "2p3/2 of Al in Al(NMe2)3, bonded to 3 N, and to N of the surface; counted from free Al(NMe2)3's Al bonded to 3 N; its sort is unchecked against measurements", "r²SCAN": -2.04, "HSE06": -2.13, "PBEsol": -2.07}, {"member": "hydroxylated α-Al₂O₃(0001), with 15.3 bridging OH per nm²", "note": "2p3/2 of Al in Al(NMe2)3, bonded to 3 N, and to O of the surface; counted from free Al(NMe2)3's Al bonded to 3 N; its sort is unchecked against measurements", "r²SCAN": -1.26, "HSE06": -1.35, "PBEsol": -1.29}, {"member": "hydroxylated monoclinic HfO₂(-111), with 2.3 terminal OH and 2.3 bridging OH per nm²", "note": "2p3/2 of Al in Al(NMe2)3, bonded to 3 N, and to O of the surface; counted from free Al(NMe2)3's Al bonded to 3 N; its sort is unchecked against measurements", "r²SCAN": -0.34, "HSE06": -0.39, "PBEsol": -0.42}, {"member": "amorphous SiO₂ with 4.1 OH per nm²", "note": "2p3/2 of Al in Al(NMe2)3, bonded to 3 N, and to O of the surface; counted from free Al(NMe2)3's Al bonded to 3 N; its sort is unchecked against measurements", "r²SCAN": 0.73, "HSE06": 0.69, "PBEsol": 0.64}, {"member": "α-cristobalite SiO₂(101) with 4.9 single silanols per nm²", "note": "2p3/2 of Al in Al(NMe2)3, bonded to 3 N, and to O of the surface; counted from free Al(NMe2)3's Al bonded to 3 N; its sort is unchecked against measurements", "r²SCAN": 0.5, "HSE06": 0.45, "PBEsol": 0.46}], "agreement": {"margin": 0.1, "all methods": {"on_each_member's_sign": {"agree": 8, "disagree": 0}, "on_each_pair's_order": {"agree": 24, "disagree": 1, "too_close_to_tell": 3}}, "PBEsol against r²SCAN": {"on_each_member's_sign": {"agree": 8, "disagree": 0}, "on_each_pair's_order": {"agree": 25, "disagree": 1, "too_close_to_tell": 2}, "mean_difference": 0.0125, "mean_absolute_difference_as_percent_of_the_mean_size": 10.3, "mean_absolute_difference_in_changes_between_members_as_percent_of_their_mean_size": 10.5}, "HSE06 against r²SCAN": {"on_each_member's_sign": {"agree": 5, "disagree": 0}, "on_each_pair's_order": {"agree": 10, "disagree": 0}, "mean_difference": -0.064, "mean_absolute_difference_as_percent_of_the_mean_size": 6.6, "mean_absolute_difference_in_changes_between_members_as_percent_of_their_mean_size": 1.9}, "RPBE against r²SCAN": {"on_each_member's_sign": {"agree": 3, "disagree": 0}, "on_each_pair's_order": {"agree": 2, "disagree": 0, "too_close_to_tell": 1}, "mean_difference": -0.0833, "mean_absolute_difference_as_percent_of_the_mean_size": 18.9, "mean_absolute_difference_in_changes_between_members_as_percent_of_their_mean_size": 28.6}}}, {"quantity": "N 1s binding energy from the Fermi level, in eV", "methods_and_checks": ["Plane-wave PAW DFT in VASP 6.6.1, as the difference of total energies with and without a core hole, corrected on a surface for the hole's periodic images. Each functional takes the same structure, which r²SCAN+rVV10 in our DFT code relaxed, mostly from a learned potential's proposal. Each element's binding energies are tied to one measured line, so the functionals' agreement on their size shows little, and it's their changes between members that test them. The runs have a frozen core, and on our test molecules r²SCAN's 2p shifts of Al, Si, P and S were on average 6 to 7% larger than all-electron PySCF's, by up to 0.6 eV, and some metals' were off by as large a share or more. A small shift whose initial- and final-state parts nearly cancel can be off by a larger one. A member with unlike atoms of an element gives the sort that its note names. Unless the quantity names an element, that atom can be of another element from one member to the next, as the one that binds comes first. Outside metals each face has its own zero, its vacuum level, so a change of binding energy between faces includes that of their potentials, and spectra wouldn't show it as it stands. Members can differ in their site and coverage, and their own records have the known errors."], "members": [{"member": "bare Ru(0001)", "note": "1s of N in Al(NMe2)3, bonded to 2 C and Al, and to Ru of the surface; its sort is unchecked against measurements", "r²SCAN": 398.72, "RPBE": 398.72, "PBEsol": 398.84}, {"member": "Ru(0001), with a quarter layer of O in hcp hollows (2×2)", "note": "1s of N in Al(NMe2)3, bonded to 2 C and Al; its sort is unchecked against measurements", "r²SCAN": 397.62, "RPBE": 397.68, "PBEsol": 397.81}, {"member": "bare Mo(110)", "note": "1s of N in Al(NMe2)3, bonded to 2 C and Al, and to Mo of the surface; its sort is unchecked against measurements", "r²SCAN": 398.83, "RPBE": 398.82, "PBEsol": 398.95}], "agreement": {"margin": 0.1, "all methods": {"on_each_member's_sign": {"agree": 3, "disagree": 0}, "on_each_pair's_order": {"agree": 2, "disagree": 0, "too_close_to_tell": 1}}, "RPBE against r²SCAN": {"on_each_member's_sign": {"agree": 3, "disagree": 0}, "on_each_pair's_order": {"agree": 2, "disagree": 0, "too_close_to_tell": 1}, "mean_difference": 0.0167, "mean_absolute_difference_as_percent_of_the_mean_size": 0.0, "mean_absolute_difference_in_changes_between_members_as_percent_of_their_mean_size": 5.8}, "PBEsol against r²SCAN": {"on_each_member's_sign": {"agree": 3, "disagree": 0}, "on_each_pair's_order": {"agree": 3, "disagree": 0}, "mean_difference": 0.143, "mean_absolute_difference_as_percent_of_the_mean_size": 0.0, "mean_absolute_difference_in_changes_between_members_as_percent_of_their_mean_size": 5.8}}}, {"quantity": "shift from free Al(NMe2)3's N bonded to 2 C and Al, in eV", "methods_and_checks": ["Plane-wave PAW DFT in VASP 6.6.1, as the difference of total energies with and without a core hole, corrected on a surface for the hole's periodic images. Each functional takes the same structure, which r²SCAN+rVV10 in our DFT code relaxed, mostly from a learned potential's proposal. Each element's binding energies are tied to one measured line, so the functionals' agreement on their size shows little, and it's their changes between members that test them. The runs have a frozen core, and on our test molecules r²SCAN's 2p shifts of Al, Si, P and S were on average 6 to 7% larger than all-electron PySCF's, by up to 0.6 eV, and some metals' were off by as large a share or more. A small shift whose initial- and final-state parts nearly cancel can be off by a larger one. A member with unlike atoms of an element gives the sort that its note names. Unless the quantity names an element, that atom can be of another element from one member to the next, as the one that binds comes first. Outside metals each face has its own zero, its vacuum level, so a change of binding energy between faces includes that of their potentials, and spectra wouldn't show it as it stands. Members can differ in their site and coverage, and their own records have the known errors."], "members": [{"member": "bare Ru(0001)", "note": "1s of N in Al(NMe2)3, bonded to 2 C and Al, and to Ru of the surface; counted from free Al(NMe2)3's N bonded to 2 C and Al; its sort is unchecked against measurements", "r²SCAN": 0.33, "RPBE": 0.21, "PBEsol": 0.42}, {"member": "Ru(0001), with a quarter layer of O in hcp hollows (2×2)", "note": "1s of N in Al(NMe2)3, bonded to 2 C and Al; counted from free Al(NMe2)3's N bonded to 2 C and Al; its sort is unchecked against measurements", "r²SCAN": -0.6, "RPBE": -0.67, "PBEsol": -0.48}, {"member": "bare Mo(110)", "note": "1s of N in Al(NMe2)3, bonded to 2 C and Al, and to Mo of the surface; counted from free Al(NMe2)3's N bonded to 2 C and Al; its sort is unchecked against measurements", "r²SCAN": 0.03, "RPBE": -0.1, "PBEsol": 0.09}, {"member": "β-Si₃N₄(0001) with 6.0 NH₂ and 6.0 NH per nm²", "note": "1s of N in Al(NMe2)3, bonded to 2 C and Al; counted from free Al(NMe2)3's N bonded to 2 C and Al; its sort is unchecked against measurements", "r²SCAN": -2.22, "HSE06": -2.23, "PBEsol": -2.21}, {"member": "hydroxylated α-Al₂O₃(0001), with 15.3 bridging OH per nm²", "note": "1s of N in Al(NMe2)3, bonded to 2 C and Al; counted from free Al(NMe2)3's N bonded to 2 C and Al; its sort is unchecked against measurements", "r²SCAN": -1.72, "HSE06": -1.74, "PBEsol": -1.71}, {"member": "hydroxylated monoclinic HfO₂(-111), with 2.3 terminal OH and 2.3 bridging OH per nm²", "note": "1s of N in Al(NMe2)3, bonded to 2 C and Al, and to Hf of the surface; counted from free Al(NMe2)3's N bonded to 2 C and Al; its sort is unchecked against measurements", "r²SCAN": -0.49, "HSE06": -0.42, "PBEsol": -0.51}, {"member": "amorphous SiO₂ with 4.1 OH per nm²", "note": "1s of N in Al(NMe2)3, bonded to 2 C and Al, and to Si of the surface; counted from free Al(NMe2)3's N bonded to 2 C and Al; its sort is unchecked against measurements", "r²SCAN": 0.86, "HSE06": 0.93, "PBEsol": 0.83}, {"member": "α-cristobalite SiO₂(101) with 4.9 single silanols per nm²", "note": "1s of N in Al(NMe2)3, bonded to 2 C and Al; the mean of 1 at -0.20 and 2 at 0.12 in r²SCAN; counted from free Al(NMe2)3's N bonded to 2 C and Al; its sort is unchecked against measurements", "r²SCAN": 0.01, "HSE06": 0.04, "PBEsol": 0.01}], "agreement": {"margin": 0.1, "all methods": {"on_each_member's_sign": {"agree": 6, "disagree": 0, "too_close_to_tell": 2}, "on_each_pair's_order": {"agree": 26, "disagree": 0, "too_close_to_tell": 2}}, "PBEsol against r²SCAN": {"on_each_member's_sign": {"agree": 6, "disagree": 0, "too_close_to_tell": 2}, "on_each_pair's_order": {"agree": 26, "disagree": 0, "too_close_to_tell": 2}, "mean_difference": 0.03, "mean_absolute_difference_as_percent_of_the_mean_size": 5.4, "mean_absolute_difference_in_changes_between_members_as_percent_of_their_mean_size": 5.2}, "HSE06 against r²SCAN": {"on_each_member's_sign": {"agree": 4, "disagree": 0, "too_close_to_tell": 1}, "on_each_pair's_order": {"agree": 10, "disagree": 0}, "mean_difference": 0.028, "mean_absolute_difference_as_percent_of_the_mean_size": 3.8, "mean_absolute_difference_in_changes_between_members_as_percent_of_their_mean_size": 3.3}, "RPBE against r²SCAN": {"on_each_member's_sign": {"agree": 2, "disagree": 0, "too_close_to_tell": 1}, "on_each_pair's_order": {"agree": 3, "disagree": 0}, "mean_difference": -0.107, "mean_absolute_difference_as_percent_of_the_mean_size": 33.3, "mean_absolute_difference_in_changes_between_members_as_percent_of_their_mean_size": 6.5}}}, {"quantity": "C 1s binding energy from the Fermi level, in eV", "methods_and_checks": ["Plane-wave PAW DFT in VASP 6.6.1, as the difference of total energies with and without a core hole, corrected on a surface for the hole's periodic images. Each functional takes the same structure, which r²SCAN+rVV10 in our DFT code relaxed, mostly from a learned potential's proposal. Each element's binding energies are tied to one measured line, so the functionals' agreement on their size shows little, and it's their changes between members that test them. The runs have a frozen core, and on our test molecules r²SCAN's 2p shifts of Al, Si, P and S were on average 6 to 7% larger than all-electron PySCF's, by up to 0.6 eV, and some metals' were off by as large a share or more. A small shift whose initial- and final-state parts nearly cancel can be off by a larger one. A member with unlike atoms of an element gives the sort that its note names. Unless the quantity names an element, that atom can be of another element from one member to the next, as the one that binds comes first. Outside metals each face has its own zero, its vacuum level, so a change of binding energy between faces includes that of their potentials, and spectra wouldn't show it as it stands. Members can differ in their site and coverage, and their own records have the known errors."], "members": [{"member": "bare Ru(0001)", "note": "1s of C in Al(NMe2)3, bonded to 3 H and N; its sort is unchecked against measurements", "r²SCAN": 285.45, "RPBE": 285.39, "PBEsol": 285.32}, {"member": "Ru(0001), with a quarter layer of O in hcp hollows (2×2)", "note": "1s of C in Al(NMe2)3, bonded to 3 H and N; the mean of 3 at 285.28 and 3 at 285.01 in r²SCAN; its sort is unchecked against measurements", "r²SCAN": 285.14, "RPBE": 285.16, "PBEsol": 285.12}, {"member": "bare Mo(110)", "note": "1s of C in Al(NMe2)3, bonded to 3 H and N; its sort is unchecked against measurements", "r²SCAN": 285.69, "RPBE": 285.61, "PBEsol": 285.56}], "agreement": {"margin": 0.1, "all methods": {"on_each_member's_sign": {"agree": 3, "disagree": 0}, "on_each_pair's_order": {"agree": 3, "disagree": 0}}, "RPBE against r²SCAN": {"on_each_member's_sign": {"agree": 3, "disagree": 0}, "on_each_pair's_order": {"agree": 3, "disagree": 0}, "mean_difference": -0.04, "mean_absolute_difference_as_percent_of_the_mean_size": 0.0, "mean_absolute_difference_in_changes_between_members_as_percent_of_their_mean_size": 18.2}, "PBEsol against r²SCAN": {"on_each_member's_sign": {"agree": 3, "disagree": 0}, "on_each_pair's_order": {"agree": 3, "disagree": 0}, "mean_difference": -0.0933, "mean_absolute_difference_as_percent_of_the_mean_size": 0.0, "mean_absolute_difference_in_changes_between_members_as_percent_of_their_mean_size": 20.0}}}, {"quantity": "shift from free Al(NMe2)3's C bonded to 3 H and N, in eV", "methods_and_checks": ["Plane-wave PAW DFT in VASP 6.6.1, as the difference of total energies with and without a core hole, corrected on a surface for the hole's periodic images. Each functional takes the same structure, which r²SCAN+rVV10 in our DFT code relaxed, mostly from a learned potential's proposal. Each element's binding energies are tied to one measured line, so the functionals' agreement on their size shows little, and it's their changes between members that test them. The runs have a frozen core, and on our test molecules r²SCAN's 2p shifts of Al, Si, P and S were on average 6 to 7% larger than all-electron PySCF's, by up to 0.6 eV, and some metals' were off by as large a share or more. A small shift whose initial- and final-state parts nearly cancel can be off by a larger one. A member with unlike atoms of an element gives the sort that its note names. Unless the quantity names an element, that atom can be of another element from one member to the next, as the one that binds comes first. Outside metals each face has its own zero, its vacuum level, so a change of binding energy between faces includes that of their potentials, and spectra wouldn't show it as it stands. Members can differ in their site and coverage, and their own records have the known errors."], "members": [{"member": "bare Ru(0001)", "note": "1s of C in Al(NMe2)3, bonded to 3 H and N; counted from free Al(NMe2)3's C bonded to 3 H and N; its sort is unchecked against measurements", "r²SCAN": -0.55, "RPBE": -0.71, "PBEsol": -0.54}, {"member": "Ru(0001), with a quarter layer of O in hcp hollows (2×2)", "note": "1s of C in Al(NMe2)3, bonded to 3 H and N; the mean of 3 at -0.56 and 3 at -0.83 in r²SCAN; counted from free Al(NMe2)3's C bonded to 3 H and N; its sort is unchecked against measurements", "r²SCAN": -0.69, "RPBE": -0.79, "PBEsol": -0.61}, {"member": "bare Mo(110)", "note": "1s of C in Al(NMe2)3, bonded to 3 H and N; counted from free Al(NMe2)3's C bonded to 3 H and N; its sort is unchecked against measurements", "r²SCAN": -0.73, "RPBE": -0.91, "PBEsol": -0.74}, {"member": "β-Si₃N₄(0001) with 6.0 NH₂ and 6.0 NH per nm²", "note": "1s of C in Al(NMe2)3, bonded to 3 H and N; counted from free Al(NMe2)3's C bonded to 3 H and N; its sort is unchecked against measurements", "r²SCAN": -2.06, "HSE06": -2.08, "PBEsol": -2.06}, {"member": "hydroxylated α-Al₂O₃(0001), with 15.3 bridging OH per nm²", "note": "1s of C in Al(NMe2)3, bonded to 3 H and N; counted from free Al(NMe2)3's C bonded to 3 H and N; its sort is unchecked against measurements", "r²SCAN": -1.81, "HSE06": -1.82, "PBEsol": -1.8}, {"member": "hydroxylated monoclinic HfO₂(-111), with 2.3 terminal OH and 2.3 bridging OH per nm²", "note": "1s of C in Al(NMe2)3, bonded to 3 H and N; counted from free Al(NMe2)3's C bonded to 3 H and N; its sort is unchecked against measurements", "r²SCAN": -1.35, "HSE06": -1.32, "PBEsol": -1.37}, {"member": "amorphous SiO₂ with 4.1 OH per nm²", "note": "1s of C in Al(NMe2)3, bonded to 3 H and N; counted from free Al(NMe2)3's C bonded to 3 H and N; its sort is unchecked against measurements", "r²SCAN": -0.07, "HSE06": -0.04, "PBEsol": -0.12}, {"member": "α-cristobalite SiO₂(101) with 4.9 single silanols per nm²", "note": "1s of C in Al(NMe2)3, bonded to 3 H and N; counted from free Al(NMe2)3's C bonded to 3 H and N; its sort is unchecked against measurements", "r²SCAN": -0.2, "HSE06": -0.2, "PBEsol": -0.23}], "agreement": {"margin": 0.1, "all methods": {"on_each_member's_sign": {"agree": 7, "disagree": 0, "too_close_to_tell": 1}, "on_each_pair's_order": {"agree": 26, "disagree": 0, "too_close_to_tell": 2}}, "PBEsol against r²SCAN": {"on_each_member's_sign": {"agree": 7, "disagree": 0, "too_close_to_tell": 1}, "on_each_pair's_order": {"agree": 26, "disagree": 0, "too_close_to_tell": 2}, "mean_difference": -0.00125, "mean_absolute_difference_as_percent_of_the_mean_size": 2.8, "mean_absolute_difference_in_changes_between_members_as_percent_of_their_mean_size": 5.0}, "HSE06 against r²SCAN": {"on_each_member's_sign": {"agree": 4, "disagree": 0, "too_close_to_tell": 1}, "on_each_pair's_order": {"agree": 10, "disagree": 0}, "mean_difference": 0.006, "mean_absolute_difference_as_percent_of_the_mean_size": 1.6, "mean_absolute_difference_in_changes_between_members_as_percent_of_their_mean_size": 2.5}, "RPBE against r²SCAN": {"on_each_member's_sign": {"agree": 3, "disagree": 0}, "on_each_pair's_order": {"agree": 1, "disagree": 0, "too_close_to_tell": 2}, "mean_difference": -0.147, "mean_absolute_difference_as_percent_of_the_mean_size": 22.3, "mean_absolute_difference_in_changes_between_members_as_percent_of_their_mean_size": 44.4}}}, {"quantity": "shift from the substrate's own line, of a surface atom that the species has changed, in eV", "methods_and_checks": ["Plane-wave PAW DFT in VASP 6.6.1, as the difference of total energies with and without a core hole, corrected on a surface for the hole's periodic images. Each functional takes the same structure, which r²SCAN+rVV10 in our DFT code relaxed, mostly from a learned potential's proposal. Each element's binding energies are tied to one measured line, so the functionals' agreement on their size shows little, and it's their changes between members that test them. The runs have a frozen core, and on our test molecules r²SCAN's 2p shifts of Al, Si, P and S were on average 6 to 7% larger than all-electron PySCF's, by up to 0.6 eV, and some metals' were off by as large a share or more. A small shift whose initial- and final-state parts nearly cancel can be off by a larger one. A member with unlike atoms of an element gives the sort that its note names. Unless the quantity names an element, that atom can be of another element from one member to the next, as the one that binds comes first. Outside metals each face has its own zero, its vacuum level, so a change of binding energy between faces includes that of their potentials, and spectra wouldn't show it as it stands. Members can differ in their site and coverage, and their own records have the known errors."], "members": [{"member": "bare Ru(0001)", "note": "3d5/2 of surface Ru bonded to 9 Ru, and to N and Al of the species; its sort is unchecked against measurements", "r²SCAN": -0.21, "RPBE": -0.21, "PBEsol": -0.19}, {"member": "Ru(0001), with a quarter layer of O in hcp hollows (2×2)", "note": "3d5/2 of surface Ru bonded to H and 9 Ru; its sort is unchecked against measurements", "r²SCAN": -0.41, "RPBE": -0.39, "PBEsol": -0.36}, {"member": "bare Mo(110)", "note": "3d5/2 of surface Mo bonded to 10 Mo, and to N and Al of the species; its sort is unchecked against measurements", "r²SCAN": -0.09, "RPBE": -0.11, "PBEsol": -0.1}, {"member": "β-Si₃N₄(0001) with 6.0 NH₂ and 6.0 NH per nm²", "note": "1s of surface N bonded to 2 H and Si, and to Al of the species; its sort is unchecked against measurements", "r²SCAN": 2.52, "HSE06": 2.55, "PBEsol": 2.32}, {"member": "hydroxylated α-Al₂O₃(0001), with 15.3 bridging OH per nm²", "note": "1s of surface O bonded to H and 2 Al, and to Al of the species; its sort is unchecked against measurements", "r²SCAN": 2.06, "HSE06": 2.07, "PBEsol": 1.9}, {"member": "hydroxylated monoclinic HfO₂(-111), with 2.3 terminal OH and 2.3 bridging OH per nm²", "note": "4f7/2 of surface Hf bonded to 6 O, and to N of the species; its own record has a doubt; its sort is unchecked against measurements. Its energy was slow to settle, probably as electrons drifted into a level that the hole pulls down, so every functional's value may include some or all of that transfer.", "HSE06": 0.09, "PBEsol": 0.03}, {"member": "amorphous SiO₂ with 4.1 OH per nm²", "note": "2p3/2 of surface Si bonded to 4 O, and to N of the species; its sort is unchecked against measurements", "r²SCAN": -0.2, "HSE06": -0.17, "PBEsol": -0.21}, {"member": "α-cristobalite SiO₂(101) with 4.9 single silanols per nm²", "note": "1s of surface O bonded to H and Si, and to Al of the species; its sort is unchecked against measurements", "r²SCAN": 2.0, "HSE06": 2.02, "PBEsol": 1.89}]}, {"quantity": "Al 2p3/2 binding energy from the clean face's vacuum level, in eV", "methods_and_checks": ["Plane-wave PAW DFT in VASP 6.6.1, as the difference of total energies with and without a core hole, corrected on a surface for the hole's periodic images. Each functional takes the same structure, which r²SCAN+rVV10 in our DFT code relaxed, mostly from a learned potential's proposal. Each element's binding energies are tied to one measured line, so the functionals' agreement on their size shows little, and it's their changes between members that test them. The runs have a frozen core, and on our test molecules r²SCAN's 2p shifts of Al, Si, P and S were on average 6 to 7% larger than all-electron PySCF's, by up to 0.6 eV, and some metals' were off by as large a share or more. A small shift whose initial- and final-state parts nearly cancel can be off by a larger one. A member with unlike atoms of an element gives the sort that its note names. Unless the quantity names an element, that atom can be of another element from one member to the next, as the one that binds comes first. Outside metals each face has its own zero, its vacuum level, so a change of binding energy between faces includes that of their potentials, and spectra wouldn't show it as it stands. Members can differ in their site and coverage, and their own records have the known errors."], "members": [{"member": "β-Si₃N₄(0001) with 6.0 NH₂ and 6.0 NH per nm²", "note": "2p3/2 of Al in Al(NMe2)3, bonded to 3 N, and to N of the surface; its sort is unchecked against measurements", "r²SCAN": 76.64, "HSE06": 76.56, "PBEsol": 76.49}, {"member": "hydroxylated α-Al₂O₃(0001), with 15.3 bridging OH per nm²", "note": "2p3/2 of Al in Al(NMe2)3, bonded to 3 N, and to O of the surface; its sort is unchecked against measurements", "r²SCAN": 77.42, "HSE06": 77.34, "PBEsol": 77.27}, {"member": "hydroxylated monoclinic HfO₂(-111), with 2.3 terminal OH and 2.3 bridging OH per nm²", "note": "2p3/2 of Al in Al(NMe2)3, bonded to 3 N, and to O of the surface; its sort is unchecked against measurements", "r²SCAN": 78.33, "HSE06": 78.29, "PBEsol": 78.14}, {"member": "amorphous SiO₂ with 4.1 OH per nm²", "note": "2p3/2 of Al in Al(NMe2)3, bonded to 3 N, and to O of the surface; its sort is unchecked against measurements", "r²SCAN": 79.4, "HSE06": 79.38, "PBEsol": 79.2}, {"member": "α-cristobalite SiO₂(101) with 4.9 single silanols per nm²", "note": "2p3/2 of Al in Al(NMe2)3, bonded to 3 N, and to O of the surface; its sort is unchecked against measurements", "r²SCAN": 79.18, "HSE06": 79.14, "PBEsol": 79.02}], "agreement": {"margin": 0.1, "all methods": {"on_each_member's_sign": {"agree": 5, "disagree": 0}, "on_each_pair's_order": {"agree": 10, "disagree": 0}}, "HSE06 against r²SCAN": {"on_each_member's_sign": {"agree": 5, "disagree": 0}, "on_each_pair's_order": {"agree": 10, "disagree": 0}, "mean_difference": -0.052, "mean_absolute_difference_as_percent_of_the_mean_size": 0.1, "mean_absolute_difference_in_changes_between_members_as_percent_of_their_mean_size": 2.2}, "PBEsol against r²SCAN": {"on_each_member's_sign": {"agree": 5, "disagree": 0}, "on_each_pair's_order": {"agree": 10, "disagree": 0}, "mean_difference": -0.17, "mean_absolute_difference_as_percent_of_the_mean_size": 0.2, "mean_absolute_difference_in_changes_between_members_as_percent_of_their_mean_size": 1.9}}}, {"quantity": "N 1s binding energy from the clean face's vacuum level, in eV", "methods_and_checks": ["Plane-wave PAW DFT in VASP 6.6.1, as the difference of total energies with and without a core hole, corrected on a surface for the hole's periodic images. Each functional takes the same structure, which r²SCAN+rVV10 in our DFT code relaxed, mostly from a learned potential's proposal. Each element's binding energies are tied to one measured line, so the functionals' agreement on their size shows little, and it's their changes between members that test them. The runs have a frozen core, and on our test molecules r²SCAN's 2p shifts of Al, Si, P and S were on average 6 to 7% larger than all-electron PySCF's, by up to 0.6 eV, and some metals' were off by as large a share or more. A small shift whose initial- and final-state parts nearly cancel can be off by a larger one. A member with unlike atoms of an element gives the sort that its note names. Unless the quantity names an element, that atom can be of another element from one member to the next, as the one that binds comes first. Outside metals each face has its own zero, its vacuum level, so a change of binding energy between faces includes that of their potentials, and spectra wouldn't show it as it stands. Members can differ in their site and coverage, and their own records have the known errors."], "members": [{"member": "β-Si₃N₄(0001) with 6.0 NH₂ and 6.0 NH per nm²", "note": "1s of N in Al(NMe2)3, bonded to 2 C and Al; its sort is unchecked against measurements", "r²SCAN": 401.22, "HSE06": 401.22, "PBEsol": 401.38}, {"member": "hydroxylated α-Al₂O₃(0001), with 15.3 bridging OH per nm²", "note": "1s of N in Al(NMe2)3, bonded to 2 C and Al; its sort is unchecked against measurements", "r²SCAN": 401.71, "HSE06": 401.71, "PBEsol": 401.89}, {"member": "hydroxylated monoclinic HfO₂(-111), with 2.3 terminal OH and 2.3 bridging OH per nm²", "note": "1s of N in Al(NMe2)3, bonded to 2 C and Al, and to Hf of the surface; its sort is unchecked against measurements", "r²SCAN": 402.95, "HSE06": 403.03, "PBEsol": 403.09}, {"member": "amorphous SiO₂ with 4.1 OH per nm²", "note": "1s of N in Al(NMe2)3, bonded to 2 C and Al, and to Si of the surface; its sort is unchecked against measurements", "r²SCAN": 404.29, "HSE06": 404.38, "PBEsol": 404.43}, {"member": "α-cristobalite SiO₂(101) with 4.9 single silanols per nm²", "note": "1s of N in Al(NMe2)3, bonded to 2 C and Al; the mean of 1 at 403.23 and 2 at 403.56 in r²SCAN; its sort is unchecked against measurements", "r²SCAN": 403.45, "HSE06": 403.49, "PBEsol": 403.61}], "agreement": {"margin": 0.1, "all methods": {"on_each_member's_sign": {"agree": 5, "disagree": 0}, "on_each_pair's_order": {"agree": 10, "disagree": 0}}, "HSE06 against r²SCAN": {"on_each_member's_sign": {"agree": 5, "disagree": 0}, "on_each_pair's_order": {"agree": 10, "disagree": 0}, "mean_difference": 0.042, "mean_absolute_difference_as_percent_of_the_mean_size": 0.0, "mean_absolute_difference_in_changes_between_members_as_percent_of_their_mean_size": 3.3}, "PBEsol against r²SCAN": {"on_each_member's_sign": {"agree": 5, "disagree": 0}, "on_each_pair's_order": {"agree": 10, "disagree": 0}, "mean_difference": 0.156, "mean_absolute_difference_as_percent_of_the_mean_size": 0.0, "mean_absolute_difference_in_changes_between_members_as_percent_of_their_mean_size": 1.3}}}, {"quantity": "C 1s binding energy from the clean face's vacuum level, in eV", "methods_and_checks": ["Plane-wave PAW DFT in VASP 6.6.1, as the difference of total energies with and without a core hole, corrected on a surface for the hole's periodic images. Each functional takes the same structure, which r²SCAN+rVV10 in our DFT code relaxed, mostly from a learned potential's proposal. Each element's binding energies are tied to one measured line, so the functionals' agreement on their size shows little, and it's their changes between members that test them. The runs have a frozen core, and on our test molecules r²SCAN's 2p shifts of Al, Si, P and S were on average 6 to 7% larger than all-electron PySCF's, by up to 0.6 eV, and some metals' were off by as large a share or more. A small shift whose initial- and final-state parts nearly cancel can be off by a larger one. A member with unlike atoms of an element gives the sort that its note names. Unless the quantity names an element, that atom can be of another element from one member to the next, as the one that binds comes first. Outside metals each face has its own zero, its vacuum level, so a change of binding energy between faces includes that of their potentials, and spectra wouldn't show it as it stands. Members can differ in their site and coverage, and their own records have the known errors."], "members": [{"member": "β-Si₃N₄(0001) with 6.0 NH₂ and 6.0 NH per nm²", "note": "1s of C in Al(NMe2)3, bonded to 3 H and N; its sort is unchecked against measurements", "r²SCAN": 288.99, "HSE06": 288.98, "PBEsol": 288.97}, {"member": "hydroxylated α-Al₂O₃(0001), with 15.3 bridging OH per nm²", "note": "1s of C in Al(NMe2)3, bonded to 3 H and N; its sort is unchecked against measurements", "r²SCAN": 289.24, "HSE06": 289.24, "PBEsol": 289.24}, {"member": "hydroxylated monoclinic HfO₂(-111), with 2.3 terminal OH and 2.3 bridging OH per nm²", "note": "1s of C in Al(NMe2)3, bonded to 3 H and N; its sort is unchecked against measurements", "r²SCAN": 289.7, "HSE06": 289.74, "PBEsol": 289.66}, {"member": "amorphous SiO₂ with 4.1 OH per nm²", "note": "1s of C in Al(NMe2)3, bonded to 3 H and N; its sort is unchecked against measurements", "r²SCAN": 290.98, "HSE06": 291.02, "PBEsol": 290.91}, {"member": "α-cristobalite SiO₂(101) with 4.9 single silanols per nm²", "note": "1s of C in Al(NMe2)3, bonded to 3 H and N; its sort is unchecked against measurements", "r²SCAN": 290.84, "HSE06": 290.86, "PBEsol": 290.81}], "agreement": {"margin": 0.1, "all methods": {"on_each_member's_sign": {"agree": 5, "disagree": 0}, "on_each_pair's_order": {"agree": 9, "disagree": 0, "too_close_to_tell": 1}}, "HSE06 against r²SCAN": {"on_each_member's_sign": {"agree": 5, "disagree": 0}, "on_each_pair's_order": {"agree": 10, "disagree": 0}, "mean_difference": 0.018, "mean_absolute_difference_as_percent_of_the_mean_size": 0.0, "mean_absolute_difference_in_changes_between_members_as_percent_of_their_mean_size": 2.5}, "PBEsol against r²SCAN": {"on_each_member's_sign": {"agree": 5, "disagree": 0}, "on_each_pair's_order": {"agree": 9, "disagree": 0, "too_close_to_tell": 1}, "mean_difference": -0.032, "mean_absolute_difference_as_percent_of_the_mean_size": 0.0, "mean_absolute_difference_in_changes_between_members_as_percent_of_their_mean_size": 2.9}}}]}